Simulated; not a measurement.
{"material": "amorphous Al₀.₆Ti₀.₄O₁.₇ on GaN", "family": "amorphous insulators on GaN and silicon carbide", "design": {"channel": "GaN", "host": "Al", "guest": "Ti", "share": 0.4, "nitrogen": 0}, "what": "one cell of amorphous Al₀.₆Ti₀.₄O₁.₇", "formula": "Al26Ti17O73", "method": "Quenched from the melt with the learned potential PET-MAD, which also gave the vibrations, and relaxed with its cell in r²SCAN (our DFT code). The gap with vibrations is from one snapshot, so its difference from the gap at rest is noisy. A gap is at Γ. It passes over one filled level for every 20 anions, and up to as many empty ones that are spread over fewer than ten atoms. The optical permittivity is from r²SCAN in VASP.", "check_against_measurements": {"summary": "Barriers for holes were compared with 18 photoemission values from three groups, mostly of simple oxides on GaN. A change of insulator within one group's values was 0.63 eV off, against 1.03 eV for predicting no change, but among the metal oxides alone it was hardly better than predicting no change. Barriers for electrons failed the same check (1.6 eV off, no better than no change), and oxynitrides, the interface's own dipole and the other properties are unchecked.", "properties": {"barrier for holes": {"bar": "missed, with an error in a change of 0.63 eV, where 0.5 was allowed and predicting no change gives 1.03", "least_change_taken_as_resolved": "0.65 eV"}}, "failed": {"barrier for electrons": "an error in a change of 1.63 eV, against a bar of 0.50 and 1.60 for predicting no change"}}, "known_limit": "Against 12 measured cases on GaN and SiC, ten of this method's conduction edges were within about 0.8 eV, as often high as low. MgO's was about 3 eV too low, and that of an oxide of Al and Ti 1.5 eV too high. So a change in the barrier for electrons between insulators was no better than predicting none.", "caveats": ["By our own rule, a cell is partly crystallised if its cations' strongest Bragg peak is over half a perfect crystal's. Glassy ones have 0.15 to 0.4 of it, and some lie between.", "The hybrid's gaps of these glasses can miss those of real films by about 2 eV either way. Silica's is 9.9 eV against a measured 8.9 (Afanas'ev and Stesmans, 2000), and MgO's barriers on GaN are 2.3 eV for holes and 0.1 for electrons, against a measured 1.2 and 2.8 (Supardan and colleagues, 2019)."], "quench_ps": 13.8, "partly_crystallised": false, "density_g_cm3": 3.032, "optical_permittivity_zz": 3.366, "gap_ev": {"r2scan": 3.49, "hse06": 4.815, "dielectric_dependent_pbe0": 6.063, "dielectric_dependent_pbe0_with_vibrations": 5.922}, "cations": {"Al": {"anions_around": 4.5, "median_bond_angstrom": 1.801}, "Ti": {"anions_around": 5.294, "median_bond_angstrom": 1.928}}, "largest_force_left_ev_angstrom": 0.041, "structure_from_learned_potential": {"lattice_angstrom": [[11.405, 0.0, 0.0], [0.0, 11.405, 0.0], [0.0, 0.0, 11.405]], "sites_fractional": [["O", 0.045, 0.0873, 0.8575], ["Ti", 0.3034, 0.1397, 0.422], ["O", 0.0526, 0.9321, 0.6494], ["Al", 0.4016, 0.2374, 0.8626], ["Al", 0.7266, 0.0607, 0.8411], ["O", 0.8262, 0.2919, 0.6685], ["O", 0.2977, 0.491, 0.3942], ["Al", 0.4775, 0.4938, 0.7341], ["Al", 0.8967, 0.1033, 0.4178], ["O", 0.2228, 0.4206, 0.7067], ["O", 0.0404, 0.5844, 0.7744], ["O", 0.7968, 0.6964, 0.7839], ["O", 0.865, 0.1572, 0.2795], ["O", 0.3696, 0.6032, 0.7785], ["Ti", 0.4813, 0.7739, 0.252], ["O", 0.8094, 0.1936, 0.8962], ["O", 0.1186, 0.8273, 0.4556], ["Al", 0.4137, 0.5209, 0.1561], ["O", 0.0919, 0.3588, 0.3396], ["O", 0.3978, 0.2597, 0.393], ["O", 0.0409, 0.5364, 0.1765], ["Ti", 0.1538, 0.4988, 0.305], ["O", 0.2184, 0.6678, 0.6394], ["Al", 0.9882, 0.4745, 0.8912], ["O", 0.4497, 0.082, 0.1255], ["O", 0.981, 0.196, 0.5039], ["Al", 0.3192, 0.3383, 0.6188], ["Al", 0.1146, 0.6861, 0.5255], ["O", 0.2364, 0.9857, 0.0263], ["Ti", 0.1452, 0.5991, 0.0567], ["O", 0.2207, 0.2676, 0.5279], ["Al", 0.9474, 0.7051, 0.7496], ["Ti", 0.4378, 0.5365, 0.4426], ["O", 0.4633, 0.0762, 0.8257], ["O", 0.6844, 0.9138, 0.774], ["Al", 0.7438, 0.7123, 0.1596], ["O", 0.7845, 0.5179, 0.5362], ["O", 0.5953, 0.2171, 0.2823], ["O", 0.0083, 0.329, 0.8225], ["O", 0.6476, 0.023, 0.9698], ["Ti", 0.6433, 0.7606, 0.7768], ["O", 0.8457, 0.4862, 0.8026], ["Ti", 0.4423, 0.7032, 0.9157], ["O", 0.5681, 0.2306, 0.5522], ["Al", 0.3326, 0.008, 0.2044], ["O", 0.9745, 0.6098, 0.9873], ["Al", 0.9691, 0.8646, 0.5294], ["Al", 0.9906, 0.9613, 0.7864], ["O", 0.3399, 0.85, 0.1868], ["O", 0.1717, 0.0515, 0.4956], ["O", 0.7629, 0.5857, 0.0626], ["O", 0.512, 0.2382, 0.978], ["Ti", 0.2031, 0.5515, 0.7746], ["Al", 0.7742, 0.3126, 0.9879], ["O", 0.6211, 0.718, 0.9242], ["O", 0.2862, 0.6981, 0.9732], ["O", 0.1142, 0.7693, 0.0724], ["O", 0.0935, 0.5945, 0.4081], ["O", 0.9809, 0.8232, 0.8584], ["Al", 0.3703, 0.7207, 0.651], ["Ti", 0.7602, 0.2675, 0.2654], ["O", 0.5119, 0.8277, 0.3905], ["O", 0.339, 0.8566, 0.576], ["O", 0.2376, 0.9964, 0.7726], ["O", 0.455, 0.6133, 0.2743], ["O", 0.566, 0.9728, 0.5763], ["Ti", 0.7395, 0.502, 0.386], ["O", 0.6069, 0.7822, 0.1641], ["O", 0.1566, 0.4967, 0.9327], ["Al", 0.5513, 0.2918, 0.4097], ["Al", 0.1184, 0.9651, 0.3789], ["Al", 0.2618, 0.8358, 0.0467], ["O", 0.4434, 0.3934, 0.8453], ["O", 0.9027, 0.3961, 0.014], ["O", 0.4343, 0.4389, 0.5942], ["O", 0.4539, 0.6546, 0.5408], ["O", 0.0039, 0.4306, 0.5832], ["O", 0.981, 0.7213, 0.5989], ["Al", 0.8648, 0.4435, 0.6467], ["Ti", 0.4951, 0.0154, 0.974], ["Al", 0.5172, 0.4048, 0.9815], ["Ti", 0.4997, 0.1175, 0.6642], ["O", 0.4714, 0.5636, 0.0136], ["O", 0.7502, 0.6353, 0.3024], ["O", 0.3917, 0.234, 0.7039], ["Ti", 0.93, 0.2072, 0.7864], ["O", 0.7348, 0.3093, 0.429], ["O", 0.4344, 0.8605, 0.974], ["O", 0.8221, 0.4249, 0.2499], ["O", 0.3988, 0.0197, 0.3532], ["O", 0.6676, 0.415, 0.9378], ["O", 0.2671, 0.2075, 0.9193], ["O", 0.6625, 0.1297, 0.7122], ["Al", 0.5375, 0.2261, 0.135], ["Al", 0.9689, 0.7664, 0.0115], ["Al", 0.723, 0.2275, 0.5725], ["Ti", 0.7249, 0.9759, 0.6167], ["O", 0.3724, 0.0676, 0.5608], ["O", 0.5736, 0.4518, 0.3945], ["O", 0.1999, 0.0509, 0.2778], ["O", 0.7738, 0.0932, 0.511], ["O", 0.9651, 0.9675, 0.4044], ["O", 0.7019, 0.2559, 0.1089], ["O", 0.2587, 0.5379, 0.1627], ["Al", 0.1978, 0.0771, 0.9049], ["Al", 0.4471, 0.9349, 0.4806], ["O", 0.8149, 0.8675, 0.5601], ["O", 0.8588, 0.0347, 0.7484], ["Al", 0.8918, 0.5063, 0.1241], ["Ti", 0.7268, 0.5628, 0.8891], ["Ti", 0.2228, 0.9648, 0.6234], ["Ti", 0.07, 0.3211, 0.4945], ["O", 0.8581, 0.7979, 0.1058], ["O", 0.6105, 0.5649, 0.7662], ["O", 0.4775, 0.3806, 0.1367], ["O", 0.4794, 0.7758, 0.7571]]}, "structure_after_r2scan": {"lattice_angstrom": [[11.395, -0.198, -0.066], [-0.198, 11.788, 0.261], [-0.066, 0.261, 10.948]], "sites_fractional": [["O", 0.049, 0.0824, 0.8573], ["Ti", 0.3002, 0.1408, 0.4115], ["O", 0.0525, 0.9305, 0.6463], ["Al", 0.3962, 0.2447, 0.8767], ["Al", 0.7345, 0.0642, 0.848], ["O", 0.8128, 0.3008, 0.6726], ["O", 0.2978, 0.4771, 0.4023], ["Al", 0.4671, 0.4996, 0.7388], ["Al", 0.9179, 0.1292, 0.4538], ["O", 0.2093, 0.4153, 0.6695], ["O", 0.038, 0.5884, 0.7616], ["O", 0.7937, 0.6959, 0.7776], ["O", 0.8956, 0.1985, 0.3122], ["O", 0.3554, 0.5999, 0.7727], ["Ti", 0.4845, 0.7723, 0.2568], ["O", 0.8186, 0.1937, 0.8911], ["O", 0.0988, 0.8376, 0.4297], ["Al", 0.4176, 0.5116, 0.1599], ["O", 0.0855, 0.361, 0.374], ["O", 0.3955, 0.2564, 0.3668], ["O", 0.0448, 0.5241, 0.1751], ["Ti", 0.1531, 0.492, 0.3107], ["O", 0.2095, 0.6711, 0.6247], ["Al", 0.9871, 0.4728, 0.8842], ["O", 0.4574, 0.0735, 0.1207], ["O", 0.994, 0.2012, 0.5774], ["Al", 0.3287, 0.3313, 0.6187], ["Al", 0.104, 0.7008, 0.5061], ["O", 0.2451, 0.974, 0.0358], ["Ti", 0.1529, 0.5916, 0.0508], ["O", 0.2352, 0.2545, 0.5278], ["Al", 0.9448, 0.7066, 0.7425], ["Ti", 0.4369, 0.5335, 0.4422], ["O", 0.4652, 0.0598, 0.8341], ["O", 0.6832, 0.9145, 0.7789], ["Al", 0.7404, 0.7101, 0.1509], ["O", 0.7701, 0.523, 0.5357], ["O", 0.6045, 0.21, 0.288], ["O", 0.0086, 0.3317, 0.8121], ["O", 0.6572, 0.0204, 0.9806], ["Ti", 0.6451, 0.7661, 0.7746], ["O", 0.8445, 0.491, 0.7978], ["Ti", 0.4459, 0.6965, 0.916], ["O", 0.5573, 0.2291, 0.5507], ["Al", 0.3272, 0.0029, 0.1941], ["O", 0.9791, 0.6056, 0.9832], ["Al", 0.9619, 0.8742, 0.5219], ["Al", 0.99, 0.9615, 0.7859], ["O", 0.3441, 0.8465, 0.1965], ["O", 0.1686, 0.053, 0.4901], ["O", 0.7647, 0.5869, 0.0541], ["O", 0.5184, 0.245, 0.9773], ["Ti", 0.192, 0.5446, 0.7488], ["Al", 0.7796, 0.309, 0.9784], ["O", 0.6221, 0.7227, 0.9278], ["O", 0.2941, 0.6865, 0.9856], ["O", 0.1225, 0.7574, 0.0688], ["O", 0.1061, 0.6034, 0.3957], ["O", 0.9807, 0.8191, 0.8535], ["Al", 0.3638, 0.7205, 0.6424], ["Ti", 0.7706, 0.2745, 0.2727], ["O", 0.5131, 0.835, 0.3948], ["O", 0.3322, 0.858, 0.5727], ["O", 0.2386, 0.9911, 0.7801], ["O", 0.4515, 0.6134, 0.2735], ["O", 0.5639, 0.9815, 0.5762], ["Ti", 0.7293, 0.4993, 0.3815], ["O", 0.609, 0.7845, 0.162], ["O", 0.1566, 0.4961, 0.9193], ["Al", 0.5456, 0.2921, 0.4003], ["Al", 0.1085, 0.9789, 0.3664], ["Al", 0.2722, 0.8247, 0.0492], ["O", 0.4277, 0.3984, 0.8545], ["O", 0.9045, 0.3973, 0.0109], ["O", 0.4408, 0.4357, 0.5995], ["O", 0.4451, 0.6514, 0.5366], ["O", 0.9927, 0.4417, 0.5805], ["O", 0.9729, 0.7294, 0.5853], ["Al", 0.8535, 0.4455, 0.6426], ["Ti", 0.5046, 0.9953, 0.9808], ["Al", 0.5228, 0.4041, 0.9853], ["Ti", 0.4948, 0.1138, 0.671], ["O", 0.4797, 0.5591, 0.0133], ["O", 0.7378, 0.6312, 0.296], ["O", 0.3954, 0.2308, 0.7168], ["Ti", 0.9386, 0.2092, 0.7676], ["O", 0.7285, 0.319, 0.4332], ["O", 0.4322, 0.8465, 0.9758], ["O", 0.8176, 0.4311, 0.246], ["O", 0.3911, 0.0204, 0.3506], ["O", 0.6718, 0.4124, 0.9342], ["O", 0.2658, 0.1974, 0.9334], ["O", 0.66, 0.1289, 0.7172], ["Al", 0.5493, 0.215, 0.1351], ["Al", 0.9759, 0.757, 0.0104], ["Al", 0.7111, 0.2304, 0.5796], ["Ti", 0.7239, 0.9833, 0.6166], ["O", 0.3695, 0.0665, 0.5647], ["O", 0.564, 0.4473, 0.3863], ["O", 0.1987, 0.0592, 0.2634], ["O", 0.7783, 0.11, 0.5194], ["O", 0.9615, 0.9958, 0.4109], ["O", 0.7142, 0.2484, 0.1096], ["O", 0.2606, 0.519, 0.1621], ["Al", 0.1993, 0.0694, 0.9116], ["Al", 0.445, 0.9391, 0.4788], ["O", 0.809, 0.8789, 0.5586], ["O", 0.8586, 0.0338, 0.7496], ["Al", 0.8944, 0.5068, 0.1173], ["Ti", 0.7256, 0.5622, 0.8844], ["Ti", 0.2244, 0.9674, 0.6243], ["Ti", 0.0869, 0.3336, 0.5379], ["O", 0.8662, 0.7866, 0.1059], ["O", 0.5987, 0.5714, 0.7725], ["O", 0.485, 0.3779, 0.1435], ["O", 0.4777, 0.7694, 0.7518]]}, "run_times": ["r²SCAN and HSE06 on the channel's crystal in our DFT code (4 atoms): 11 s on 16 vCPUs (Intel Xeon).", "melt, quench and vibrations of the glass with PET-MAD, 6 runs (116 atoms): 2,642 to 3,675 s each on 4 vCPUs (AMD EPYC).", "r²SCAN relaxation of the glass in our DFT code, 6 runs (116 atoms): 158 to 396 s each on 16 vCPUs (AMD EPYC, Intel Xeon).", "levels of the glass in our DFT code, once with HSE06 and twice with dielectric-dependent PBE0, 6 runs (116 atoms): 231 to 496 s each on 16 vCPUs (AMD EPYC, Intel Xeon).", "melt and quench of the insulator on the channel with PET-MAD, 10 runs (293 atoms): 660 to 1,867 s each on 16 vCPUs (AMD EPYC, Intel Xeon).", "r²SCAN relaxation of the stack in our DFT code, 10 runs (383 atoms): 359 to 759 s each on 16 vCPUs (AMD EPYC, Intel Xeon)."]}